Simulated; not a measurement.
{"formula": "Sc2W3O12", "space_group": "Pbcn", "property": "Seebeck coefficient against doping and temperature", "of": {"carriers": "holes"}, "method": {"name": "Boltzmann equation at a constant relaxation time, on r²SCAN's bands with spin–orbit coupling", "program": "The DFT code and BoltzTraP2 26.3.1", "known_error": "In our only tests with gaps over 1 eV in r²SCAN, on three oxides and TiCoSb, whose gaps reach 2.2 eV, it fell short of all 14 measured coefficients, typically by a third. Our checks add no k-points between the lines that a note describes, so a value can occasionally be off by several times what they show, above all where many bands cross near an edge, as in a supercell."}, "notes": ["Each mass is that of one parabolic band with as many holes and the same conductivity or Seebeck coefficient.", "The values without an axis are for grains of all orientations side by side.", "While one sign of carrier conducts, the coefficient depends on how the relaxation time changes with energy, and not on its length. The second set of values has scattering in proportion to the density of states, which in doped crystals missed measurements by more, nearly always falling short, and sometimes had the wrong sign.", "Doping only moves the Fermi level in the static crystal's bands, which is crude at 10²¹ per cm³. Phonon drag and polarons are left out, and whether the crystal can be so doped or so heated isn't calculated.", "The remaining notes are on the crystal's structure and ground state.", "In a wide-gap oxide of Ti, V, Nb, Ta, Mo or W, the gap in r²SCAN is typically 0 to 15% below the measured edge of absorption, by our tests."], "caution": "Some of these results are doubtful; see the notes after them.", "structure": {"cell": {"a": 13.365, "b": 9.621, "c": 9.718}, "sites": [["Sc", "8d", 0.119, 0.2493, 0.0342], ["W", "4c", 0, 0.9755, 0.25], ["W", "8d", 0.1444, 0.3959, 0.3809], ["O", "8d", 0.0275, 0.3216, 0.4247], ["O", "8d", 0.0604, 0.1301, 0.8742], ["O", "8d", 0.0904, 0.0828, 0.1689], ["O", "8d", 0.1397, 0.4219, 0.9081], ["O", "8d", 0.1692, 0.3634, 0.2044], ["O", "8d", 0.2392, 0.3212, 0.4853]], "relaxed_in": "r²SCAN", "starting_structure": "a measured one from the Crystallography Open Database"}, "values": {"net_doping_per_cm3": [1e+18, 1e+19, 1e+20, 1e+21], "seebeck_coefficient_microvolt_per_K": {"300 K": [714, 516, 319, 132], "600 K": [798, 599, 401, 207], "900 K": [844, 646, 448, 252]}, "seebeck_coefficient_with_scattering_by_density_of_states_microvolt_per_K": {"300 K": [643, 444, 250, 71], "600 K": [745, 546, 349, 157], "900 K": [803, 604, 406, 212]}, "seebeck_coefficient_by_axis_microvolt_per_K": {"a": {"300 K": [722, 524, null, null], "600 K": [null, null, null, null], "900 K": [null, null, null, null]}, "b": {"300 K": [704, 506, 308, 117], "600 K": [785, 587, 389, 194], "900 K": [833, 635, 436, 241]}, "c": {"300 K": [721, 522, 325, 136], "600 K": [798, 599, 401, 206], "900 K": [838, 640, 442, 244]}}, "conductivity_over_relaxation_time_1e18_per_ohm_m_s": {"300 K": [0.0038, 0.038, 0.37, 2.9], "600 K": [0.0019, 0.019, 0.19, 1.7], "900 K": [0.0013, 0.013, 0.13, 1.2]}, "conductivity_over_relaxation_time_by_axis_1e18_per_ohm_m_s": {"a": {"300 K": [0.0021, 0.02, null, null], "600 K": [null, null, null, null], "900 K": [null, null, null, null]}, "b": {"300 K": [0.0049, 0.049, 0.47, 3.5], "600 K": [0.0022, 0.022, 0.22, 1.9], "900 K": [0.0014, 0.014, 0.14, 1.3]}, "c": {"300 K": [0.0046, 0.046, 0.45, 3.6], "600 K": [0.0023, 0.023, 0.23, 2.0], "900 K": [0.0016, 0.016, 0.15, 1.4]}}, "fermi_level_below_the_valence_band_top_eV": {"300 K": [-0.16, -0.1, -0.04, 0.03], "600 K": [-0.38, -0.27, -0.15, -0.02], "900 K": [-0.63, -0.45, -0.27, -0.09]}, "conductivity_mass_in_electron_masses": {"300 K": [7.4, 7.4, 7.6, 9.7], "600 K": [15, 15, 15, 17], "900 K": [22, 22, 22, 24]}, "seebeck_mass_in_electron_masses": {"300 K": [5.5, 5.5, 5.5, 5.1], "600 K": [5.3, 5.3, 5.3, 5.1], "900 K": [5.0, 5.0, 5.0, 5.0]}, "highest_power_factor_over_relaxation_time_1e10_W_per_m_K2_s": {"300 K": 5.8, "600 K": 7.1, "900 K": 7.5}, "doping_at_that_power_factor_per_cm3": {"300 K": 5e+20, "600 K": 1e+21, "900 K": 1e+21}, "seebeck_coefficient_at_that_power_factor_microvolt_per_K": {"300 K": 186, "600 K": 207, "900 K": 252}, "gap_of_these_bands_eV": 4.6}, "ground_state": {"method": "r²SCAN", "program": "dft", "energy_above_hull_meV_per_atom": 0, "magnetic_order": "none"}, "notes_on_the_results": {"notes": ["The holes are so heavy that they may hop rather than move in bands, which the calculation assumes.", "The bands have a gap of 4.60 eV, against a gap of 4.61 eV without spin–orbit coupling.", "The sums count the calculated bands' states within 1.2 eV of the band edges, with BoltzTraP2's limit on the Fermi function's argument (fd._FD_XMAX) set to 60. For the second set, our script finds the mean squared velocity at each energy in bins of 0.005 meV, on up to eight randomly shifted k-meshes.", "BoltzTraP2 interpolated the bands from 225 k-points that symmetry leaves distinct, and misses further points near the edges by about 2 meV. The crystal's lattice planes lie up to 13.4 Å apart, so each k-point near a band edge was put on a line of 16 across the zone, at right angles to those planes. As a check, the sums were repeated with lines of half as many, and with a Fourier series that is smoother from one line to the next, each time with other random shifts. That changes the given tables of Seebeck coefficients and conductivities by 5% or less, with a coefficient's size taken as at least 86 μV/K and at most 500. Any that it changes by over 5%, or doesn't give, is null, as is an axis's coefficient wherever its conductivity is. So is any mass or power factor that rests on one, or itself changes by over 10%, or whose best doping isn't settled.", "The highest power factor is sought among the dopings of 10¹⁷ to 10²¹ per cm³ that give the coefficient the carriers' own sign, and leave the Fermi level within 0.5 eV of the gap. At 600 and 900 K it is still rising at one of those limits."]}, "run_times": {"this_property": ["r²SCAN+SOC single point with band energies, 3 runs (68 atoms, 8 k-points): from 98 s (bands at 12 k-points) to 4.6 min (bands at 41 k-points) on 16 vCPUs (AMD EPYC), summing to 9.7 min.", "r²SCAN+SOC single point with band energies, 3 runs (68 atoms, 8 k-points): from 5.4 min (bands at 57 k-points) to 15 min (bands at 56 k-points) on 16 vCPUs (Intel Xeon), summing to 27 min.", "BoltzTraP2, band interpolation and Boltzmann transport, 3 runs (68 atoms, 75 bands): from 44 s (125 irreducible k-points) to 48 s (225 irreducible k-points) on 4 vCPUs (Intel Xeon), summing to 2.3 min.", "Together these used 9.9 vCPU-hours."]}}